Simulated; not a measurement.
{"formula": "C11H9Cl2N3O", "space_group": "P-1", "property": "band gap", "method": {"name": "HSE06, without phonons or spin–orbit coupling, but for the values that name the coupling", "program": "dft", "known_error": "In our tests on crystals of molecules or rare-gas atoms, HSE06's gap was 2 to 4.6 eV narrower than our G₀W₀'s and 3.8 narrower than one measured band gap, though 0.3 above one edge of absorption."}, "notes": ["Coordinates of k are in the reciprocal axes of the conventional cell."], "values": {"band_gap_eV": 4.41, "gap_type": "indirect", "valence_top_at": "zone-boundary point k = (0.5, 0, 0.5)", "conduction_bottom_at": "zone-boundary point k = (0.5, 0, 0)", "least_direct_gap_eV": 4.44, "least_direct_gap_at": "zone-boundary point k = (0.5, 0, 0)", "band_gap_with_spin_orbit_eV": 4.41}, "structure": {"cell": {"a": 6.926, "b": 8.815, "c": 9.681, "alpha": 73.8, "beta": 86.22, "gamma": 84.65}, "sites": [["C", "2i", 0.0436, 0.2062, 0.1138], ["C", "2i", 0.1152, 0.8419, 0.9342], ["C", "2i", 0.1251, 0.3194, 0.9941], ["C", "2i", 0.1905, 0.6673, 0.4482], ["C", "2i", 0.2032, 0.5459, 0.5752], ["C", "2i", 0.2464, 0.6349, 0.3183], ["C", "2i", 0.2566, 0.9562, 0.8581], ["C", "2i", 0.2551, 0.7631, 0.1781], ["C", "2i", 0.2752, 0.3961, 0.5686], ["C", "2i", 0.3033, 0.4021, 0.9892], ["C", "2i", 0.3277, 0.3766, 0.433], ["H", "2i", 0.0968, 0.1653, 0.2212], ["H", "2i", 0.1536, 0.5663, 0.6774], ["H", "2i", 0.2236, 0.9985, 0.7446], ["H", "2i", 0.2528, 0.0569, 0.9034], ["H", "2i", 0.2875, 0.2982, 0.6652], ["H", "2i", 0.3108, 0.5031, 0.894], ["H", "2i", 0.3095, 0.4418, 0.0859], ["H", "2i", 0.4057, 0.9035, 0.8669], ["H", "2i", 0.4317, 0.3209, 0.9855], ["O", "2i", 0.3752, 0.8598, 0.1547], ["N", "2i", 0.0235, 0.3426, 0.8786], ["N", "2i", 0.1244, 0.7567, 0.0782], ["N", "2i", 0.3135, 0.4903, 0.3117], ["Cl", "2i", 0.0979, 0.8549, 0.4505], ["Cl", "2i", 0.4166, 0.1908, 0.4177]], "relaxed_in": "r²SCAN+rVV10", "starting_structure": "a measured one from the Crystallography Open Database"}, "ground_state": {"method": "r²SCAN+rVV10", "program": "dft", "energy_above_hull_meV_per_atom": 343, "band_gap_eV": 3.47, "magnetic_order": "none"}, "notes_on_the_results": {"notes": ["Spin–orbit coupling doesn't change the gap in r²SCAN on this structure, and so is taken not to change HSE06's.", "The remaining notes are on the crystal's structure and ground state.", "Its volume ends 6% smaller than in the measured structure from which it began. The calculation leaves out thermal and zero-point expansion."]}, "run_times": {"this_property": ["HSE06 single point with band energies (52 atoms, 12 k-points, bands at 7 k-points): 27 s on 16 vCPUs (AMD EPYC).", "r²SCAN single point, 2 runs (52 atoms): 5 s (18 k-points) and 21 s (80 k-points) on 16 vCPUs (AMD EPYC).", "r²SCAN single point with band energies, 3 runs (52 atoms, 18 k-points): from 11 s (bands at 30 k-points) to 23 s (bands at 60 k-points) on 16 vCPUs (AMD EPYC), summing to 56 s.", "r²SCAN+SOC single point with band energies (52 atoms, 18 k-points, with a search for the band edges over many further k-points): 28 s on 16 vCPUs (Intel Xeon).", "Together these used 37 vCPU-minutes.", "Of these, the runs added for a study of the band edges with spin–orbit coupling (methods run: r²SCAN, r²SCAN+SOC) used 29 vCPU-minutes.", "A calculation may also rest on runs that weren't added for it."]}}